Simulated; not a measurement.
{"formula": "Sr3Mn2VO9", "space_group": "P2/c", "property": "infrared spectrum", "method": {"name": "r²SCAN+U (U = 1.7 eV on Mn and 1 eV on V), from the harmonic vibrations at Γ and the Born charges, with those charges from Berry phases, and with the electronic permittivity in HSE06", "program": "dft", "known_error": "In our tests of r²SCAN on 200 measured infrared and Raman lines of 41 crystals, half of the frequencies were within 1.6% and nine in ten within 7%, soft ones worst, but no intensity was compared with a measurement; none of those tests was on a magnet."}, "notes": ["In our tests HSE06's electronic permittivity was 5% below the measured one in MnO, and 7 to 25% below PBEsol+U's in four oxides.", "By symmetry, the optical modes are 18Ag + 21Bg, seen in Raman spectra alone; and 23Au + 25Bu, seen in infrared spectra alone.", "Only a few kinds of bond are examined in naming a mode's motion, so it may also stretch others.", "The lines are at their harmonic, transverse frequencies, and a negative one is imaginary. Stability away from Γ wasn't calculated. Intensities are areas, averaged over directions and for a mole of the formula as it's written. A relative one has the largest as 100, and is null where symmetry forbids the line. Brackets give the direction of the field that is absorbed. Only the main shares of the kinetic energy are given.", "The remaining notes are on the crystal's structure and ground state.", "In our tests on oxides, the gap in r²SCAN with a U missed measured ones by 0.5 eV on average, and was about as often too wide as too narrow.", "r²SCAN+U can choose the wrong magnetic order, or give one to a crystal that really has none."], "caution": "Some of these results are doubtful; see the notes after them.", "structure": {"cell": {"a": 6.665, "b": 5.476, "c": 9.388, "beta": 90.66}, "sites": [["Sr", "2e", 0, 0.2453, 0.25], ["Sr", "4g", 0.3286, 0.2424, 0.5837], ["Mn", "4g", 0.1628, 0.2493, 0.9175], ["V", "2f", 0.5, 0.2589, 0.25], ["O", "2a", 0, 0, 0], ["O", "2c", 0, 0.5, 0], ["O", "2e", 0, 0.7367, 0.25], ["O", "4g", 0.3348, 0.0161, 0.8321], ["O", "4g", 0.3363, 0.2444, 0.087], ["O", "4g", 0.3413, 0.4741, 0.3326]], "relaxed_in": "r²SCAN+U (U = 1.7 eV on Mn and 1 eV on V)", "starting_structure": "a calculated one from the Alexandria database"}, "values": {"infrared_active_lines": 48, "strongest_line_cm-1": null, "as_calculated_for_the_unstable_structure": {"strongest_line_cm-1": 250, "its_intensity_km_per_mol": 4283, "total_intensity_km_per_mol": 32908, "highest_polar_longitudinal_frequency_cm-1": 793, "lines": [{"frequency_cm-1": -80, "symmetry": "Bu (⊥ b)", "relative_intensity": 62, "raman_active": false, "kinetic_energy": "O 91%"}, {"frequency_cm-1": 91, "symmetry": "Bg", "relative_intensity": null, "raman_active": true, "kinetic_energy": "Sr 72%, V 20%"}, {"frequency_cm-1": 92, "symmetry": "Bu (⊥ b)", "relative_intensity": 12, "raman_active": false, "kinetic_energy": "O 85%"}, {"frequency_cm-1": 100, "symmetry": "Bu (⊥ b)", "relative_intensity": 8, "raman_active": false, "kinetic_energy": "Sr 58%, O 29%"}, {"frequency_cm-1": 105, "symmetry": "Bg", "relative_intensity": null, "raman_active": true, "kinetic_energy": "Sr 85%"}, {"frequency_cm-1": 108, "symmetry": "Ag", "relative_intensity": null, "raman_active": true, "kinetic_energy": "Sr 81%"}, {"frequency_cm-1": 110, "symmetry": "Au (∥ b)", "relative_intensity": 0, "raman_active": false, "kinetic_energy": "Sr 79%"}, {"frequency_cm-1": 113, "symmetry": "Bg", "relative_intensity": null, "raman_active": true, "kinetic_energy": "Sr 95%"}, {"frequency_cm-1": 115, "symmetry": "Bu (⊥ b)", "relative_intensity": 10, "raman_active": false, "kinetic_energy": "Sr 84%"}, {"frequency_cm-1": 124, "symmetry": "Ag", "relative_intensity": null, "raman_active": true, "kinetic_energy": "Sr 88%"}, {"frequency_cm-1": 127, "symmetry": "Au (∥ b)", "relative_intensity": 0, "raman_active": false, "kinetic_energy": "Sr 79%"}, {"frequency_cm-1": 128, "symmetry": "Ag", "relative_intensity": null, "raman_active": true, "kinetic_energy": "Sr 73%, O 23%"}, {"frequency_cm-1": 128, "symmetry": "Bg", "relative_intensity": null, "raman_active": true, "kinetic_energy": "O 49%, Sr 47%"}, {"frequency_cm-1": 132, "symmetry": "Au (∥ b)", "relative_intensity": 2, "raman_active": false, "kinetic_energy": "Sr 63%, O 31%"}, {"frequency_cm-1": 134, "symmetry": "Bu (⊥ b)", "relative_intensity": 10, "raman_active": false, "kinetic_energy": "Sr 84%"}, {"frequency_cm-1": 137, "symmetry": "Ag", "relative_intensity": null, "raman_active": true, "kinetic_energy": "Sr 91%"}, {"frequency_cm-1": 138, "symmetry": "Bg", "relative_intensity": null, "raman_active": true, "kinetic_energy": "Sr 90%"}, {"frequency_cm-1": 142, "symmetry": "Au (∥ b)", "relative_intensity": 4, "raman_active": false, "kinetic_energy": "O 71%, Sr 26%"}, {"frequency_cm-1": 148, "symmetry": "Bg", "relative_intensity": null, "raman_active": true, "kinetic_energy": "Sr 55%, O 44%"}, {"frequency_cm-1": 158, "symmetry": "Bu (⊥ b)", "relative_intensity": 11, "raman_active": false, "kinetic_energy": "O 81%, Sr 16%"}, {"frequency_cm-1": 160, "symmetry": "Ag", "relative_intensity": null, "raman_active": true, "kinetic_energy": "O 57%, Sr 42%"}, {"frequency_cm-1": 160, "symmetry": "Bg", "relative_intensity": null, "raman_active": true, "kinetic_energy": "O 80%"}, {"frequency_cm-1": 163, "symmetry": "Bu (⊥ b)", "relative_intensity": 15, "raman_active": false, "kinetic_energy": "Sr 52%, O 29%"}, {"frequency_cm-1": 163, "symmetry": "Au (∥ b)", "relative_intensity": 10, "raman_active": false, "kinetic_energy": "Sr 47%, O 37%"}, {"frequency_cm-1": 166, "symmetry": "Au (∥ b)", "relative_intensity": 7, "raman_active": false, "kinetic_energy": "O 67%, Sr 27%"}, {"frequency_cm-1": 167, "symmetry": "Bu (⊥ b)", "relative_intensity": 15, "raman_active": false, "kinetic_energy": "Sr 52%, O 29%"}, {"frequency_cm-1": 176, "symmetry": "Bu (⊥ b)", "relative_intensity": 9, "raman_active": false, "kinetic_energy": "O 38%, Sr 33%, Mn 23%"}, {"frequency_cm-1": 186, "symmetry": "Ag", "relative_intensity": null, "raman_active": true, "kinetic_energy": "O 59%, V 21%"}, {"frequency_cm-1": 195, "symmetry": "Bg", "relative_intensity": null, "raman_active": true, "kinetic_energy": "O 73%, Mn 21%"}, {"frequency_cm-1": 198, "symmetry": "Au (∥ b)", "relative_intensity": 10, "raman_active": false, "kinetic_energy": "O 57%, Sr 23%, Mn 16%"}, {"frequency_cm-1": 213, "symmetry": "Bg", "relative_intensity": null, "raman_active": true, "kinetic_energy": "Mn 37%, V 35%, O 18%"}, {"frequency_cm-1": 224, "symmetry": "Ag", "relative_intensity": null, "raman_active": true, "kinetic_energy": "O 94%"}, {"frequency_cm-1": 230, "symmetry": "Bg", "relative_intensity": null, "raman_active": true, "kinetic_energy": "O 42%, V 42%"}, {"frequency_cm-1": 230, "symmetry": "Bu (⊥ b)", "relative_intensity": 8, "raman_active": false, "kinetic_energy": "O 95%"}, {"frequency_cm-1": 237, "symmetry": "Au (∥ b)", "relative_intensity": 8, "raman_active": false, "kinetic_energy": "O 65%, Mn 34%"}, {"frequency_cm-1": 250, "symmetry": "Bu (⊥ b)", "relative_intensity": 100, "raman_active": false, "kinetic_energy": "O 63%, Mn 18%, V 16%"}, {"frequency_cm-1": 252, "symmetry": "Au (∥ b)", "relative_intensity": 8, "raman_active": false, "kinetic_energy": "O 76%, Mn 18%"}, {"frequency_cm-1": 273, "symmetry": "Bg", "relative_intensity": null, "raman_active": true, "kinetic_energy": "O 57%, Mn 37%"}, {"frequency_cm-1": 274, "symmetry": "Bu (⊥ b)", "relative_intensity": 71, "raman_active": false, "kinetic_energy": "O 70%, Mn 17%"}, {"frequency_cm-1": 277, "symmetry": "Ag", "relative_intensity": null, "raman_active": true, "kinetic_energy": "O 73%"}, {"frequency_cm-1": 277, "symmetry": "Au (∥ b)", "relative_intensity": 1, "raman_active": false, "kinetic_energy": "O 86%"}, {"frequency_cm-1": 283, "symmetry": "Bu (⊥ b)", "relative_intensity": 71, "raman_active": false, "kinetic_energy": "O 62%, Mn 20%, V 15%"}, {"frequency_cm-1": 288, "symmetry": "Au (∥ b)", "relative_intensity": 33, "raman_active": false, "kinetic_energy": "O 80%"}, {"frequency_cm-1": 295, "symmetry": "Bu (⊥ b)", "relative_intensity": 2, "raman_active": false, "kinetic_energy": "Mn 49%, O 43%"}, {"frequency_cm-1": 304, "symmetry": "Ag", "relative_intensity": null, "raman_active": true, "kinetic_energy": "O 41%, Mn 38%, V 20%"}, {"frequency_cm-1": 315, "symmetry": "Bg", "relative_intensity": null, "raman_active": true, "kinetic_energy": "O 70%, Mn 16%"}, {"frequency_cm-1": 321, "symmetry": "Au (∥ b)", "relative_intensity": 25, "raman_active": false, "kinetic_energy": "O 69%, Mn 27%"}, {"frequency_cm-1": 322, "symmetry": "Bu (⊥ b)", "relative_intensity": 1, "raman_active": false, "kinetic_energy": "O 56%, Mn 32%"}, {"frequency_cm-1": 323, "symmetry": "Bu (⊥ b)", "relative_intensity": 4, "raman_active": false, "kinetic_energy": "O 75%"}, {"frequency_cm-1": 325, "symmetry": "Au (∥ b)", "relative_intensity": 20, "raman_active": false, "kinetic_energy": "O 79%, Mn 20%"}, {"frequency_cm-1": 330, "symmetry": "Bg", "relative_intensity": null, "raman_active": true, "kinetic_energy": "O 56%, Mn 31%"}, {"frequency_cm-1": 338, "symmetry": "Ag", "relative_intensity": null, "raman_active": true, "kinetic_energy": "Mn 60%, O 38%"}, {"frequency_cm-1": 339, "symmetry": "Au (∥ b)", "relative_intensity": 30, "raman_active": false, "kinetic_energy": "O 38%, Mn 31%, V 30%"}, {"frequency_cm-1": 349, "symmetry": "Ag", "relative_intensity": null, "raman_active": true, "kinetic_energy": "O 66%, Mn 31%"}, {"frequency_cm-1": 351, "symmetry": "Bg", "relative_intensity": null, "raman_active": true, "kinetic_energy": "Mn 76%, O 18%"}, {"frequency_cm-1": 358, "symmetry": "Bu (⊥ b)", "relative_intensity": 2, "raman_active": false, "kinetic_energy": "O 58%, Mn 22%, V 20%"}, {"frequency_cm-1": 366, "symmetry": "Ag", "relative_intensity": null, "raman_active": true, "kinetic_energy": "Mn 74%, O 25%"}, {"frequency_cm-1": 369, "symmetry": "Au (∥ b)", "relative_intensity": 0, "raman_active": false, "kinetic_energy": "O 82%, Mn 17%"}, {"frequency_cm-1": 388, "symmetry": "Bg", "relative_intensity": null, "raman_active": true, "kinetic_energy": "O 57%, Mn 36%"}, {"frequency_cm-1": 391, "symmetry": "Au (∥ b)", "relative_intensity": 6, "raman_active": false, "kinetic_energy": "O 60%, Mn 29%"}, {"frequency_cm-1": 392, "symmetry": "Ag", "relative_intensity": null, "raman_active": true, "kinetic_energy": "O 53%, Mn 35%"}, {"frequency_cm-1": 395, "symmetry": "Bu (⊥ b)", "relative_intensity": 1, "raman_active": false, "kinetic_energy": "O 95%"}, {"frequency_cm-1": 399, "symmetry": "Au (∥ b)", "relative_intensity": 1, "raman_active": false, "kinetic_energy": "O 93%"}, {"frequency_cm-1": 404, "symmetry": "Bu (⊥ b)", "relative_intensity": 0, "raman_active": false, "kinetic_energy": "O 89%"}, {"frequency_cm-1": 420, "symmetry": "Bg", "relative_intensity": null, "raman_active": true, "kinetic_energy": "O 98%"}, {"frequency_cm-1": 431, "symmetry": "Ag", "relative_intensity": null, "raman_active": true, "kinetic_energy": "O 96%"}, {"frequency_cm-1": 446, "symmetry": "Bu (⊥ b)", "relative_intensity": 3, "raman_active": false, "kinetic_energy": "O 80%"}, {"frequency_cm-1": 463, "symmetry": "Au (∥ b)", "relative_intensity": 0, "raman_active": false, "kinetic_energy": "O 95%"}, {"frequency_cm-1": 466, "symmetry": "Ag", "relative_intensity": null, "raman_active": true, "kinetic_energy": "O 90%"}, {"frequency_cm-1": 477, "symmetry": "Au (∥ b)", "relative_intensity": 0, "raman_active": false, "kinetic_energy": "O 84%"}, {"frequency_cm-1": 483, "symmetry": "Bg", "relative_intensity": null, "raman_active": true, "kinetic_energy": "O 72%, V 22%"}, {"frequency_cm-1": 487, "symmetry": "Bu (⊥ b)", "relative_intensity": 3, "raman_active": false, "kinetic_energy": "O 95%"}, {"frequency_cm-1": 492, "symmetry": "Bg", "relative_intensity": null, "raman_active": true, "kinetic_energy": "O 90%"}, {"frequency_cm-1": 505, "symmetry": "Bg", "relative_intensity": null, "raman_active": true, "kinetic_energy": "O 89%"}, {"frequency_cm-1": 514, "symmetry": "Ag", "relative_intensity": null, "raman_active": true, "kinetic_energy": "O 77%"}, {"frequency_cm-1": 524, "symmetry": "Bu (⊥ b)", "relative_intensity": 14, "raman_active": false, "kinetic_energy": "O 86%"}, {"frequency_cm-1": 532, "symmetry": "Au (∥ b)", "relative_intensity": 7, "raman_active": false, "kinetic_energy": "O 88%"}, {"frequency_cm-1": 550, "symmetry": "Bu (⊥ b)", "relative_intensity": 58, "raman_active": false, "kinetic_energy": "O 98%"}, {"frequency_cm-1": 558, "symmetry": "Ag", "relative_intensity": null, "raman_active": true, "kinetic_energy": "O 90%", "motion": "stretches V–O"}, {"frequency_cm-1": 567, "symmetry": "Au (∥ b)", "relative_intensity": 16, "raman_active": false, "kinetic_energy": "O 97%", "motion": "stretches V–O"}, {"frequency_cm-1": 605, "symmetry": "Bg", "relative_intensity": null, "raman_active": true, "kinetic_energy": "O 80%", "motion": "stretches V–O"}, {"frequency_cm-1": 617, "symmetry": "Au (∥ b)", "relative_intensity": 38, "raman_active": false, "kinetic_energy": "O 97%"}, {"frequency_cm-1": 622, "symmetry": "Bu (⊥ b)", "relative_intensity": 13, "raman_active": false, "kinetic_energy": "O 89%", "motion": "stretches V–O"}, {"frequency_cm-1": 653, "symmetry": "Bu (⊥ b)", "relative_intensity": 35, "raman_active": false, "kinetic_energy": "O 91%"}, {"frequency_cm-1": 716, "symmetry": "Bg", "relative_intensity": null, "raman_active": true, "kinetic_energy": "O 86%", "motion": "stretches V–O"}, {"frequency_cm-1": 780, "symmetry": "Au (∥ b)", "relative_intensity": 2, "raman_active": false, "kinetic_energy": "O 96%", "motion": "stretches V–O"}, {"frequency_cm-1": 795, "symmetry": "Ag", "relative_intensity": null, "raman_active": true, "kinetic_energy": "O 96%", "motion": "stretches V–O"}]}}, "ground_state": {"method": "r²SCAN+U", "program": "dft", "energy_above_hull_meV_per_atom": 48, "magnetic_order": "antiferromagnetic"}, "notes_on_the_results": {"notes": ["In r²SCAN+U (U = 1.7 eV on Mn and 1 eV on V), a Born charge on O is over +5 e in one direction, as in very few of our runs. So the electrons may be near an instability, and these values far off.", "No line or strength counts as a value, since the structure is unstable.", "The Born charges, as means over directions and each element's atoms, are 2.55 for Sr, 4.21 for Mn, 8.69 for V and −2.75 for O. A line's dipole needn't follow from the mean Born charges, since their principal values run from 1.55 to 5.88 for Mn and from −7.53 to 5.40 for O.", "An imaginary frequency means that in r²SCAN+U the crystal would distort along that vibration. Moving the atoms along the vibration at 80i cm⁻¹ would lower the space group to Pc.", "The remaining notes are on the crystal's structure and ground state.", "The crystal's relaxation began in space group P-3m1 with 15 atoms in the primitive cell, and didn't keep that symmetry.", "Against the structure on which the magnetic orders were first compared, the lowest one's relaxation shifts atoms by up to 0.12 Å."]}, "run_times": {"this_property": ["r²SCAN+U finite-difference Γ-point phonons with their ground state (60 atoms, 60 k-points, spin-polarised): 86 min on 16 vCPUs (Intel Xeon).", "r²SCAN+U single point with Berry-phase polarisation, 46 runs (60 atoms, 96 k-points, spin-polarised): 90 s to 14 min each on 16 vCPUs (Intel Xeon), summing to 4.8 h.", "HSE06 single point (60 atoms, 12 k-points, spin-polarised): 4.0 min on 16 vCPUs (Intel Xeon).", "HSE06 DFPT permittivity and Born charges with their ground state (60 atoms, 12 k-points, further k-points of its own for the field's response, spin-polarised): 56 min on 32 vCPUs (Intel Xeon).", "Together these used 131 vCPU-hours."]}}